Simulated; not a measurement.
{"formula": "Ag3NSeO3", "space_group": "R3c", "property": "point defect", "of": {"defect": "N vacancy"}, "method": {"name": "DD-RSH-CAM supercell at one k-point, with the atoms held where r²SCAN left them after a search in PBEsol, and corrected for its size", "program": "VASP 6.6.1, with our DFT code for the band gap and the permittivities, and pydefect 0.10.1 for the correction", "known_error": "Seven anion vacancies' levels were 0.2 eV from measured ones on average."}, "notes": ["Charges from +3 to −1 were calculated, in a supercell of 64 atoms whose images lie 10.5 Å apart. There, at one mean-value k-point, away from Γ, VASP relaxed twelve defect structures with PBEsol, and then, with r²SCAN, the best at each charge that the defect held. A relaxation stops, often at its first step in the second functional, once it is predicted to gain under 4 meV more in the first or 8 meV in the second, and that gain is counted. One that runs out of steps may have up to 50 meV left. The size correction (after Kumagai and Oba) uses a static permittivity of 8.1 to 10.6 by axis.", "In our tests on nine oxides of Zn, Cd or main-group metals, DD-RSH-CAM's gap was always wider than the measured one, by 0.7 eV on average. So this gap may be too wide, and levels may lie nearer one edge or both than is given.", "The remaining notes are on the crystal's structure and ground state.", "r²SCAN puts Cu's and Ag's filled d levels too high, so such a compound's gap is typically 0.8 to 1.5 eV too narrow, and can close."], "caution": "Some of these results are doubtful; see the notes after them.", "values": {"host_band_gap_eV": 2.58, "stable_charges": [1, 0, -1], "transition_levels": [{"charges": "+1/0", "above_valence_band_eV": 1.69, "below_conduction_band_eV": 0.89}, {"charges": "0/-1", "above_valence_band_eV": 1.96, "below_conduction_band_eV": 0.62}]}, "structure": {"cell": {"a": 8.462, "c": 11.555}, "sites": [["Ag", "18b", 0.0609, 0.2614, 0], ["N", "6a", 0, 0, 0.068], ["Se", "6a", 0, 0, 0.2174], ["O", "18b", 0.0733, 0.2086, 0.2726]], "relaxed_in": "r²SCAN", "starting_structure": "a measured one from the Crystallography Open Database"}, "ground_state": {"method": "r²SCAN", "program": "our DFT code", "energy_above_hull_meV_per_atom": 327, "magnetic_order": "none"}, "notes_on_the_results": {"notes": ["VASP then ran DD-RSH-CAM on three of the defect's structures and on the perfect cell, with the atoms held. Those are the states that were stable in r²SCAN or might become so, and the hybrid hasn't tested any other charge. The valence-band top is the perfect cell's highest level, moved by r²SCAN's step from its k-point to the true top, and the gap of 2.6 eV is DD-RSH-CAM's by our DFT code. DD-RSH-CAM's share of exact exchange falls from 100% at short range to 20% at long range, which is the inverse of the crystal's electronic permittivity, and is half way between at 0.4 Å.", "As the Fermi level rises through the gap, the defect's charge goes from +1 to 0, then −1. (+1/0) lies 1.69 eV above the valence-band top and 0.89 eV below the conduction-band bottom. (0/−1) lies 1.96 eV above the valence-band top and 0.62 eV below the conduction-band bottom.", "Counting from the valence-band top, the study from r²SCAN's energies, in HSE06's gap of 1.9 eV, has (+1/0) at 1.02 eV; (0/−1) at 1.39 eV. That puts (+1/0) 0.84 eV and (0/−1) 0.46 eV below HSE06's conduction-band bottom.", "At a charge of +1, its nearest Se (at first 1.73 Å away) moves about 0.15 Å inwards. At a charge of 0, with one unpaired electron and 48% of the atoms' spin on three Ag, its nearest Se (at first 1.73 Å away) moves about 0.15 Å inwards. At a charge of −1, its nearest Se (at first 1.73 Å away) moves about 0.1 Å inwards.", "At a charge of 0, DD-RSH-CAM leaves a force of 1.5 eV/Å, net of any in the perfect cell, on an atom, so that state might gain up to some tenths of an eV by relaxing."]}, "run_times": {"this_property": ["Our DFT code, r²SCAN DFPT permittivity and Born charges with their ground state (16 atoms, 108 k-points, further k-points of its own for the field's response): 73 s on 16 vCPUs (AMD EPYC).", "Our DFT code, RPA@r²SCAN dielectric matrix at one q-point with its ground state (16 atoms, 4 k-points, 996 empty bands, 150 eV screening cutoff): 23 s on 16 vCPUs (AMD EPYC).", "Our DFT code, DD-RSH-CAM single point (16 atoms, 80 k-points): 1.8 min on 16 vCPUs (AMD EPYC).", "Our DFT code, r²SCAN single point (16 atoms, 50 k-points): 12 s on 4 vCPUs (AMD EPYC).", "Our DFT code, HSE06 single point (16 atoms, 80 k-points): 56 s on 16 vCPUs (AMD EPYC).", "Our DFT code, r²SCAN single point with band energies (16 atoms, 108 k-points, bands at 4 k-points): 10 s on 4 vCPUs (AMD EPYC).", "Our DFT code, r²SCAN DFPT Γ-point phonons, permittivity and Born charges with their ground state (16 atoms, 108 k-points, further k-points of its own for the field's response): 1.9 min on 16 vCPUs (AMD EPYC).", "pydefect, finite-size charge corrections, 13 runs: 2 to 3 s each on 4 vCPUs (AMD EPYC), summing to 33 s.", "Its runs, timed or not, include those on the perfect crystal, and the semilocal search for the defect's structures."]}}